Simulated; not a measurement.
{"formula": "MgSbO2Cl", "space_group": "P2_1/m", "property": "refractive index and optical absorption", "method": {"name": "r²SCAN+rVV10 by independent particles, moved to HSE06's gap, without excitons, local fields, phonons or spin–orbit coupling", "program": "dft", "known_error": "In our tests on 54 crystals with direct gaps over 1.2 eV, it missed the refractive index measured below the gap by 3% on average, while Abbe numbers were about a quarter too high, and absorption near the edge was often only half the measured."}, "notes": ["If p, d or f levels of Sb form a band edge, spin–orbit coupling mixes them, which can brighten a weak or forbidden transition, though not one that parity forbids, and can shrink the spread between polarisations.", "Coordinates of k are in the reciprocal axes of the conventional cell.", "The remaining notes are on the crystal's structure and ground state.", "The gap in r²SCAN+rVV10 is typically 20 to 30% too narrow, by our tests."], "structure": {"cell": {"a": 5.718, "b": 3.904, "c": 7.287, "beta": 100.2}, "sites": [["Mg", "2e", 0.1314, 0.25, 0.3965], ["Sb", "2e", 0.1958, 0.25, 0.8985], ["O", "2e", -0.0014, 0.25, 0.6423], ["O", "2e", 0.9665, 0.25, 0.1017], ["Cl", "2e", 0.5271, 0.25, 0.3228]], "relaxed_in": "r²SCAN+rVV10", "starting_structure": "a calculated one, made by putting other elements into a structure from the Materials Project or the Crystallography Open Database and relaxing it with the learned potential PET-OMat"}, "values": {"refractive_index_at_long_wavelengths": 2.02, "electronic_permittivity": 4.08, "refractive_index_at_589_nm": 2.07, "refractive_index_at_589_nm_by_polarisation": {"at 26° from a": 2.0, "along b": 2.1, "at 16° from c": 2.12}, "birefringence_at_long_wavelengths": 0.113, "birefringence_at_589_nm": 0.127, "abbe_number": 26, "onset_of_direct_absorption_at_1_per_μm_eV": 4.77, "onset_above_band_gap_eV": 0.47, "onset_of_direct_absorption_at_10_per_μm_eV": 5.04, "direct_absorption_at_589_nm_per_μm": 0, "efficiency_of_an_ideal_solar_cell_0.5_μm_thick_by_direct_absorption_percent": 0.0}, "ground_state": {"method": "r²SCAN+rVV10", "program": "dft", "energy_above_hull_meV_per_atom": 12, "magnetic_order": "none"}, "notes_on_the_results": {"notes": ["Every transition is moved up by 0.69 eV, which makes the least direct gap 4.76 eV, as in HSE06. The band gap in HSE06 is 4.30 eV, and without phonons nothing is absorbed between the two.", "The transition across r²SCAN+rVV10's least direct gap, at a point near k = (0.5, 0.3, 0), is weak: its Kane energy 2|p|²/m is 0.95 eV, as a mean over polarisations. The first transition at that point whose mean Kane energy is 1 eV or more lies 1.36 eV higher.", "Some polarisation reaches 1 per μm at 4.76 eV, and at 4.91 eV all of them do, a spread of 0.15 eV. The first polarisation lies at 27° from c and the last along b, 90° apart.", "Up to 12 eV, the mean ε₂, smoothed by 0.1 eV, has peaks of 6.4 at 6.9 eV and 4.3 at 11.6 eV.", "The onsets share the error of HSE06's gap. In our tests on crystals other than halides to which it gave 4 to 6 eV, HSE06 missed 14 measured band gaps by 0.4 eV on average, nearly always too narrow, and 28 edges of absorption by as much, either way."]}, "run_times": {"this_property": ["HSE06 single point with band energies (10 atoms, 36 k-points, bands at 6 k-points): 14 s on 16 vCPUs (Intel Xeon).", "r²SCAN+rVV10 single point with independent-particle optics (10 atoms, 100 k-points, 50-point k-mesh for the optics, 78 bands, k·p interpolation between the k-points): 61 s on 4 vCPUs (Intel Xeon).", "r²SCAN+rVV10 single point with independent-particle optics (10 atoms, 100 k-points, 1 k-point for the optics, 19 empty bands): 21 s on 4 vCPUs (Intel Xeon).", "Together these used 9.2 vCPU-minutes."]}}